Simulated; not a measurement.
{"formula": "Zn2TeSe", "space_group": "I-42d", "property": "point defect", "of": {"defect": "Ni on Zn's site"}, "method": {"name": "HSE06 supercell at one k-point, with the atoms held where r²SCAN+rVV10 left them after a search in PBEsol, and corrected for its size", "program": "VASP 6.6.1, with our DFT code for the band gap and the permittivities, and pydefect 0.10.1 for the correction", "known_error": "Twelve levels of V to Ni in five semiconductors, none an oxide or halide, lay 0.2 eV too near the valence band on average and up to 0.75."}, "notes": ["Charges from +2 to −2 were calculated, in a supercell of 48 atoms whose images lie 11.0 Å apart. There, at one mean-value k-point, away from Γ, VASP relaxed 21 defect structures with PBEsol, and then, with r²SCAN+rVV10, the best at each charge that the defect held. A relaxation stops, often at its first step in the second functional, once it is predicted to gain under 4 meV more in the first or 8 meV in the second, and that gain is counted. One that runs out of steps may have up to 50 meV left. The size correction (after Kumagai and Oba) uses a static permittivity of 10.0.", "Where Ni has a partly filled d or f shell, its levels are less sure, since its structures and spins come from semilocal functionals, and a hybrid too can misplace such a shell.", "An electron that might trap itself beside it wasn't sought. Only the nearest neighbours are listed, so longer bonds may be left out.", "The remaining notes are on the crystal's structure and ground state.", "The gap in r²SCAN+rVV10 is typically 20 to 30% too narrow, by our tests.", "With spin–orbit coupling a gap in r²SCAN+rVV10 is usually too narrow, so it needn't be nearer the real one than the gap without."], "structure": {"cell": {"a": 5.861, "c": 11.712}, "sites": [["Zn", "8d", 0.274, 0.25, 0.125], ["Te", "4a", 0, 0, 0], ["Se", "4b", 0, 0, 0.5]], "relaxed_in": "r²SCAN+rVV10", "starting_structure": "a calculated one from the Alexandria database"}, "values": {"host_band_gap_eV": 2.28, "stable_charges": [0, -1], "transition_levels": [{"charges": "0/-1", "above_valence_band_eV": 1.38, "below_conduction_band_eV": 0.9}]}, "ground_state": {"method": "r²SCAN+rVV10", "program": "our DFT code", "energy_above_hull_meV_per_atom": 14, "magnetic_order": "none"}, "notes_on_the_results": {"notes": ["VASP then ran HSE06 on four of the defect's structures and on the perfect cell, with the atoms held. Those are the states that were stable in r²SCAN or might become so, with any other spin that lay lowest in PBEsol but that neither of the two could hold, and the hybrid hasn't tested any other charge. The valence-band top is the perfect cell's highest level, moved by r²SCAN's step from its k-point to the true top, and the gap of 2.3 eV is HSE06's by our DFT code. These values leave out spin–orbit coupling, which narrows the ground state's gap by 0.19 eV.", "As the Fermi level rises through the gap, the defect's charge goes from 0 to −1. (0/−1) lies 1.38 eV above the valence-band top and 0.90 eV below the conduction-band bottom. No positive state was found to be stable in the gap (though the crossing (+1/0) lies only 0.17 eV inside the valence band).", "Counting from the valence-band top, the study from r²SCAN+rVV10's energies, in the same gap, has (+1/0) at 0.13 eV; (0/−1) at 1.42 eV.", "At a charge of 0, with two unpaired electrons and 85% of the atoms' spin on one Ni, it has 2 Se at 2.39 Å and 2 Te at 2.59 Å, where Zn had 2 Se at 2.46 Å and 2 Te at 2.62 Å. At a charge of −1, with one unpaired electron and 95% of the atoms' spin on one Ni, it has 2 Se at 2.38 Å and 2 Te at 2.54 to 2.57 Å, where Zn had 2 Se at 2.46 Å and 2 Te at 2.62 Å.", "The remaining notes are on the crystal's structure and ground state.", "An estimate puts this formula's other structure higher. It rests on a stored DFT result in our DFT code's r²SCAN, shifted by a fit to the scale of our DFT code's r²SCAN+rVV10. Only the shift depends on a structure that a learned potential relaxed."]}, "run_times": {"this_property": ["Our DFT code, r²SCAN single point, 2 runs (8 atoms): 8 s (75 k-points) and 12 s (200 k-points) on 4 vCPUs (AMD EPYC).", "Our DFT code, r²SCAN single point with band energies, 3 runs (8 atoms): from 9 s (75 k-points, bands at 13 k-points) to 35 s (75 k-points, bands at 49 k-points) on 4 vCPUs, summing to 61 s.", "Our DFT code, HSE06 single point with band energies (8 atoms, 75 k-points, bands at 1 k-point): 37 s on 16 vCPUs (AMD EPYC).", "Our DFT code, r²SCAN DFPT Γ-point phonons, permittivity and Born charges with their ground state (8 atoms, 75 k-points, 7×7×7 k-mesh for the density and further k-points of its own for the field's response): 44 s on 16 vCPUs (AMD EPYC).", "pydefect, finite-size charge corrections, 24 runs: 2 to 3 s each on 4 vCPUs, summing to 50 s.", "Its runs, timed or not, include those on the perfect crystal, and the semilocal search for the defect's structures."]}}